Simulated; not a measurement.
{"formula": "MnNpBr6", "space_group": "R-3", "property": "relaxed structure and formation energy", "method": {"name": "r²SCAN+U+rVV10 (U = 1.7 eV on Mn)", "program": "dft", "known_error": "On oxides and halides with a U in our tests, it missed measured formation enthalpies by 0.03 eV per atom and volumes by 2% on average."}, "notes": ["A learned potential took the relaxation's first steps, and DFT finished it. No distortion of lower symmetry was looked for, except any that an order of spins or orbitals brings, so the crystal may be unstable against one.", "The values with spin–orbit coupling rest on a further run, with no atom moved and the spins started along c. All the others leave it out. With Pa to Cm we haven't tested the coupling's effect on the formation energy against measurement, and it can differ much between functionals and between programs.", "The hull is built from a list of measured and predicted phases of these elements, in the same method. Most of those were relaxed by a learned potential and then loosely by DFT, which in a few left the potential's cell as it was.", "The energies of the metals with a U, and of O₂, F₂ and Cl₂, each have a shift that is fitted to measured formation enthalpies.", "The formation energy is relative to Mn's fitted energy, α-Np and solid Br₂.", "Our list of phases has no other structure of this formula, so none was compared.", "A partly filled 5f shell has several states in r²SCAN, and a calculation can end in one that is up to 0.1 eV per atom above the lowest, with another gap and another ranking of the magnetic orders.", "The moments on neptunium are the spins alone, without the orbital moment, which opposes the spin and is usually as large or larger. The real moments on neptunium, and their order, may be quite different, or they may vanish.", "Neptunium has no stable isotope, so this crystal is radioactive.", "r²SCAN+U+rVV10 can choose the wrong magnetic order, or give one to a crystal that really has none."], "structure": {"cell": {"a": 6.7, "c": 18.705}, "sites": [["Mn", "3a", 0, 0, 0], ["Np", "3b", 0, 0, 0.5], ["Br", "18f", 0.0053, 0.335, 0.7481]], "relaxed_in": "r²SCAN+U+rVV10 (U = 1.7 eV on Mn)", "before_relaxation": {"source": "a calculated one from the Alexandria database", "space_group": "R-3", "cell": {"a": 6.926, "c": 18.786}, "sites": [["Mn", "3a", 0, 0, 0], ["Np", "3b", 0, 0, 0.5], ["Br", "18f", 0.0079, 0.3581, 0.7478]]}}, "values": {"formation_energy_eV_per_atom": -1.46, "energy_above_hull_meV_per_atom": 12, "band_gap_eV": 1.28, "gap_is_direct": false, "least_direct_gap_eV": 1.36, "density_g_per_cm3": 5.28, "volume_Å3_per_atom": 30.3, "magnetic_order": "ferromagnetic", "kind_of_order_is_decided_in_this_method": true, "net_moment_μB_per_formula_unit": 8.0, "formation_energy_with_spin_orbit_eV_per_atom": -1.454, "band_gap_with_spin_orbit_eV": 1.28, "dimensions_of_bonding": 3, "is_polar": false, "nearest_neighbours_Å": {"Mn–Br": 2.68, "Np–Br": 2.77}, "neighbours": {"Mn": "6 Br at 2.68 Å [MnBr₆ octahedron]", "Np": "6 Br at 2.77 Å [NpBr₆ octahedron]", "Br": "1 Mn at 2.68 Å and 1 Np at 2.77 Å"}, "lowest_mixture_of_other_formulas": [{"formula": "NpBr4", "space_group": "I4_1/a", "share_of_atoms": 0.625, "formation_energy_eV_per_atom": -1.599, "structure_is_by_analogy": true}, {"formula": "MnBr2", "space_group": "P-3m1", "share_of_atoms": 0.375, "formation_energy_eV_per_atom": -1.259, "structure_is_from": "the Materials Project"}], "energy_above_that_mixture_meV_per_atom": 12}, "notes_on_the_results": {"notes": ["Through its 6 Br, Mn shares corners with 6 Np. Through its 6 Br, Np shares corners with 6 Mn.", "Occupations of the d shells' natural orbitals, out of 1 for each spin, with U = 1.7 eV on Mn: Mn, majority 1.00 × 3, 0.99 × 2 and minority 0.10 × 2, 0.03, 0.02 × 2.", "The band gap is indirect, from the zone-boundary point k = (0.5, 0, 0.5) to the zone-boundary point k = (0, 0, 1.5). Both edges of the gap belong to the majority spin. The least direct gap within one spin lies at the zone-boundary point k = (0.5, 0, 0.5). r²SCAN puts the filled 5f levels of neptunium too high and the empty ones too low, so the real gap may be much wider than r²SCAN's, as it was by 1.5 to 2 eV in our tests of three dioxides. Here k is in the reciprocal axes of the conventional cell."]}, "run_times": {"relaxation_and_ground_state": ["The learned potential PET-OMat, first guess at the structure, which DFT may not use (8 atoms): 8 s on 4 vCPUs (AMD EPYC).", "r²SCAN+U+rVV10 single point, 7 runs (8 atoms, spin-polarised): from 44 s (98 k-points, light settings) to 1.7 min (50 k-points) on 4 vCPUs (Intel Xeon), summing to 7.8 min.", "r²SCAN+U+rVV10 single point, 13 runs (spin-polarised): from 17 s (8 atoms, 4×4×4 k-mesh, light settings) to 10 min (32 atoms, 64 k-points) on 16 vCPUs, summing to 27 min.", "r²SCAN+U+rVV10 search for the lowest filling of the orbitals (8 atoms, 16 k-points, spin-polarised, light settings): 56 s on 4 vCPUs (Intel Xeon).", "r²SCAN+U+rVV10 relaxation, 5 runs (spin-polarised): from 37 s (8 atoms, 50 k-points, 5 steps) to 6.1 min (32 atoms, 12 k-points, 5 steps) on 16 vCPUs, summing to 14 min.", "r²SCAN+U+rVV10 single point with band energies, 2 runs (8 atoms, 180 k-points, spin-polarised): 68 s (bands at 115 k-points) and 1.7 min (bands at 28 k-points) on 16 vCPUs.", "r²SCAN+U+rVV10 single point with band energies (8 atoms, 3×3×3 k-mesh, bands at 19 k-points, spin-polarised): 2.0 min on 4 vCPUs (Intel Xeon).", "r²SCAN+U+rVV10+SOC single point with band energies (8 atoms, 3×3×3 k-mesh, bands at 19 k-points): 42 s on 16 vCPUs (AMD EPYC).", "Together these used 13 vCPU-hours."]}}